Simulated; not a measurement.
{"material": "amorphous Ta₆₇Hf₂₇Zr₆ oxide", "family": "optical oxide films and glasses", "design": {"base": "Ta", "second": "Zr", "second_percent": 6, "third": "Hf", "third_percent": 27, "fourth": null, "fourth_percent": 0}, "nominal_atomic_percent": {"Hf": 8.1, "O": 70.01, "Ta": 20.09, "Zr": 1.8}, "method": "The learned potential PET-MAD-S 1.6 cooled 6 melts of about 100 atoms (starting temperature 4400 to 4500 K) at 96 to 99 K/ps, with its pressure corrected to DFT's, to 45% of their starting temperature, and then to 300 K in a few ps. r²SCAN+rVV10 then relaxed each glass's atoms and volume at 0 K. Springs kept the hot anions from pairing. So fast a quench leaves more disorder than a real glass has, and the composition may really crystallise or unmix. VASP then calculated the cells in r²SCAN+rVV10 at one k-point, without spin. A cell counts as relaxed if no force is over 0.15 eV/Å. A learned potential proposes how the ions follow a strain or a field, and directions in which it slides are pinned. That can leave one cell's modulus a fifth too high. The moduli are Voigt's averages, an upper bound. Neighbours are counted within 1.32 times the cation's usual distance to its three nearest anions, and their means are over the cations. The mean bond length averages each kind of bond's median. The formation energy is from the elements' crystals and molecules, whose runs had their own cutoff and k-meshes, with no correction. The electrons' responses are plain r²SCAN's. The spectrum is of independent electrons on a finer mesh, with the empty bands raised by HSE06's shift. Tauc's line is fitted where α is 30,000 to 200,000 per cm, and no gap is given where it ends well below the cells' lowest transitions. The index is at 633 nm, from ε∞ in a finite field, with that spectrum's dispersion.", "check_against_measurements": {"summary": "Against measurements on dense films and bulk glasses of oxides and oxynitrides, this method's mean error, and its root-mean-square error in a change, were: density 1% low and 5% (45 cases); Young's modulus 18% low and 21% (29 cases); index 1% high and 3% (34 cases); dielectric constant κ 3% low and 37% (76 cases); Tauc gap 13% low and 23% (31 cases, and 1 with no value). Over amorphous materials of all sorts, they were 1% high and 2% for 50 bond lengths, and 1% high and 13% for 53 coordination numbers. No formation energy or thermal conductivity was compared.", "properties": {"density": {"bar": "met", "least_change_taken_as_resolved": "12%"}, "Young's modulus": {"bar": "missed, with an error in a change of 21% (23% among films), against a bar of 11% and 64% for predicting no change", "least_change_taken_as_resolved": "26%"}, "refractive index": {"bar": "missed, with an error in a change of 4.1% among films, against a bar of 3.5% and 19% for predicting no change", "least_change_taken_as_resolved": "7%"}, "dielectric constant κ": {"bar": "missed, with an error in a change of 37% (45% among films), against a bar of 15% and 90% for predicting no change", "least_change_taken_as_resolved": "57%"}, "Tauc gap": {"bar": "missed, with an error in a change of 23%, against a bar of 9% and 39% for predicting no change", "least_change_taken_as_resolved": "26%"}, "mean bond length": {"bar": "missed, with an error in a change of 2.7% among films, against a bar of 2% and 22% for predicting no change", "least_change_taken_as_resolved": "4%"}, "mean coordination number": {"bar": "missed, with an error in a change of 13% (15% among films), against a bar of 10% and 69% for predicting no change", "least_change_taken_as_resolved": "17%"}}}, "density_g_per_cm3": {"mean": 8.012, "standard_error": 0.067, "cells": 6}, "youngs_modulus_gpa": {"mean": 108.154, "standard_error": 5.505, "cells": 6}, "refractive_index": {"mean": 2.112, "standard_error": 0.012, "cells": 4}, "static_dielectric_constant": {"mean": 18.377, "standard_error": 0.482, "cells": 4}, "tauc_gap_ev": {"mean": 4.777, "standard_error": 0.034, "cells": 4}, "mean_coordination": {"mean": 5.983, "standard_error": 0.074, "cells": 6}, "mean_bond_length_angstrom": {"mean": 2.02, "standard_error": 0.005, "cells": 6}, "formation_energy_ev_per_atom": {"mean": -3.231, "standard_error": 0.007, "cells": 6}, "reuss_lower_bound_on_youngs_modulus_gpa": 90.599, "neighbours": {"Hf": {"O": {"number": 6.521, "median_distance_angstrom": 2.115}}, "O": {"Hf": {"number": 0.749, "median_distance_angstrom": 2.115}, "Ta": {"number": 1.639, "median_distance_angstrom": 1.963}, "Zr": {"number": 0.175, "median_distance_angstrom": 2.148}}, "Ta": {"O": {"number": 5.708, "median_distance_angstrom": 1.963}}, "Zr": {"O": {"number": 6.636, "median_distance_angstrom": 2.148}}}, "spectrum": {"note": "Near and below the gap it includes the defect states that so fast a quench leaves.", "photon_energy_ev": [3.8, 4.3, 4.8, 5.3, 5.8, 6.3, 6.8, 7.3, 7.8], "epsilon_2": [0.0, 0.0, 0.044, 0.642, 2.347, 4.174, 5.264, 5.403, 5.124]}, "notes_on_the_results": {"remarks": ["HSE06's highest filled and lowest empty levels at Γ, which may be a defect's, lie 4.80, 4.77, 4.54, 4.89 eV apart in the cells. It puts the six levels on each side of the gap 1.07 eV further apart, on average, than r²SCAN does.", "Tauc's line is fitted to the cells' mean r²SCAN spectrum of independent electrons, raised by that much, where α is 30,000 to 200,000 cm⁻¹. α first reaches 10,000 cm⁻¹ at 4.95 eV and 100,000 cm⁻¹ at 5.45 eV.", "The cells' own indices are 2.134, 2.111, 2.122, 2.079, and those cells' mean density is 7.996 g/cm³."]}, "run_times": ["melt and quench on the learned potential PET-MAD-S 1.6 (with VASP's single points, to correct its pressure), 6 runs (97 to 100 atoms): 6,221 to 8,912 s each on 4 vCPUs (AMD EPYC).", "r²SCAN+rVV10 relaxation in VASP, 6 runs (97 to 100 atoms): 401 to 3,791 s each on 16 vCPUs (AMD EPYC, Intel Xeon).", "r²SCAN response to a field in VASP, 4 runs (97 to 100 atoms): 1,507 to 2,448 s each on 16 vCPUs (AMD EPYC, Intel Xeon).", "r²SCAN+rVV10 force constants in VASP, 4 runs (97 to 100 atoms): 565 to 822 s each on 16 vCPUs (AMD EPYC, Intel Xeon).", "r²SCAN+rVV10 elastic constants in VASP, 6 runs (97 to 100 atoms): 974 to 1,823 s each on 16 vCPUs (AMD EPYC, Intel Xeon).", "HSE06 levels in VASP, 4 runs (97 to 100 atoms): 230 to 399 s each on 16 vCPUs (AMD EPYC, Intel Xeon).", "r²SCAN optical spectrum in VASP, 4 runs (97 to 100 atoms): 597 to 923 s each on 16 vCPUs (AMD EPYC, Intel Xeon)."]}